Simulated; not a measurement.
{"formula": "Sr2LaNbO6", "space_group": "P2_1/c", "property": "spin–orbit splittings at the band edges", "method": {"name": "r²SCAN with spin–orbit coupling", "program": "dft", "known_error": "In our tests on 11 semiconductors with no atom heavier than tellurium, r²SCAN's split-off energies were typically 5% under the measured ones (in Carrier and Wei, arXiv:cond-mat/0403409), while its gaps are usually too narrow, and its spin splittings have had only one test against measurement (Sakano et al., arXiv:1205.3005)."}, "notes": ["The bands, and so the gap, were made self-consistent with spin–orbit coupling, with no atom moved.", "The crystal has an inversion, which with time reversal keeps every level twofold, so no band's spins are split.", "Coordinates of k are in the reciprocal axes of the conventional cell.", "The remaining notes are on the crystal's structure and ground state.", "In a wide-gap oxide of Ti, V, Nb, Ta, Mo or W, the gap in r²SCAN is typically 0 to 15% below the measured edge of absorption, by our tests."], "caution": "The crystal's structure or ground state is in some doubt; see the notes after the results.", "values": {"r²SCAN_gap_without_the_coupling_eV": 3.73, "r²SCAN_gap_with_the_coupling_eV": 3.73, "valence_top_at": "zone-boundary point k = (0.5, 0, 0)", "conduction_bottom_at": "Γ", "valence_spin_splitting_meV": 0, "valence_spin_splitting_coefficient_α_eV_Å": 0, "conduction_spin_splitting_meV": 0, "conduction_spin_splitting_coefficient_α_eV_Å": 0}, "structure": {"cell": {"a": 5.887, "b": 6.072, "c": 10.249, "beta": 124.71}, "sites": [["Sr", "4e", 0.2609, 0.0475, 0.7475], ["La", "2a", 0, 0, 0], ["Nb", "2d", 0.5, 0, 0.5], ["O", "4e", 0.1738, 0.042, 0.2749], ["O", "4e", 0.2743, 0.6825, 0.0484], ["O", "4e", 0.3832, 0.2281, 0.0606]], "relaxed_in": "r²SCAN", "starting_structure": "a calculated one from the Alexandria database"}, "ground_state": {"method": "r²SCAN", "program": "dft", "energy_above_hull_meV_per_atom": 16, "magnetic_order": "none"}, "notes_on_the_results": {"notes": ["Without the coupling, neither edge is a threefold level that lies clear of the other bands, so no split-off energy is given.", "The remaining notes are on the crystal's structure and ground state.", "Learned potentials relaxed some other structures of this formula and put them higher, and DFT didn't calculate them, so one may still be lower."]}, "run_times": {"this_property": ["r²SCAN+SOC single point with band energies (20 atoms, 36 k-points, with a search for the band edges over many further k-points): 37 s on 16 vCPUs (AMD EPYC)."]}}